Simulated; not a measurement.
{"formula": "KC4O3SF9", "space_group": "P-1", "property": "electric field gradients and quadrupole couplings", "method": {"name": "r²SCAN+rVV10", "program": "dft", "known_error": "In our tests on 74 crystals, 83 quadrupole couplings of various elements lay typically 10% from the measured ones, and within 25% four times in five, though small ones can be far off."}, "notes": ["The gradients are for atoms at rest. Vzz is the tensor's principal value of largest size. A coupling is the size of eQVzz/h, for the isotope's tabulated quadrupole moment Q (Stone, IAEA, INDC(NDS)-0833, 2021). A site's number counts its element's sites in the structure's order.", "The remaining notes are on the crystal's structure and ground state.", "The gap of a halide in r²SCAN+rVV10 is typically 25 to 35% too narrow, by our tests."], "caution": "Some of these results are doubtful; see the notes after them.", "structure": {"cell": {"a": 4.98, "b": 5.441, "c": 16.671, "alpha": 83.07, "beta": 86.18, "gamma": 87.32}, "sites": [["K", "2i", 0.0261, 0.2513, 0.0834], ["C", "2i", 0.32, 0.798, 0.4253], ["C", "2i", 0.3138, 0.6392, 0.354], ["C", "2i", 0.3846, 0.7843, 0.2694], ["C", "2i", 0.4774, 0.614, 0.2039], ["O", "2i", 0.1906, 0.7551, 0.0789], ["O", "2i", 0.3406, 0.3848, 0.9454], ["O", "2i", 0.4481, 0.9809, 0.8974], ["S", "2i", 0.4702, 0.7685, 0.0979], ["F", "2i", 0.0649, 0.5532, 0.3549], ["F", "2i", 0.1737, 0.0082, 0.4101], ["F", "2i", 0.1621, 0.9184, 0.2457], ["F", "2i", 0.2162, 0.6704, 0.4924], ["F", "2i", 0.2691, 0.4729, 0.7833], ["F", "2i", 0.3151, 0.4181, 0.2119], ["F", "2i", 0.4182, 0.0602, 0.7238], ["F", "2i", 0.4279, 0.1491, 0.563], ["F", "2i", 0.5089, 0.5535, 0.6325]], "relaxed_in": "r²SCAN+rVV10", "starting_structure": "a measured one from the Crystallography Open Database"}, "values": {"sites": {"K": {"Vzz_1e21_V_per_m2": 2.17, "asymmetry": 0.33, "Vzz_axis": "along c", "isotope": "39K", "quadrupole_coupling_size_MHz": 3.17, "highest_NQR_line_MHz": 1.61}, "C1": {"Vzz_1e21_V_per_m2": -3.42, "asymmetry": 0.02}, "C2": {"Vzz_1e21_V_per_m2": -3.89, "asymmetry": 0.85}, "C3": {"Vzz_1e21_V_per_m2": -3.92, "asymmetry": 0.89}, "C4": {"Vzz_1e21_V_per_m2": -4.17, "asymmetry": 0.86}, "O1": {"Vzz_1e21_V_per_m2": 11.8, "asymmetry": 0.26, "isotope": "17O", "quadrupole_coupling_size_MHz": 7.3, "highest_NQR_line_MHz": 2.16}, "O2": {"Vzz_1e21_V_per_m2": 11.7, "asymmetry": 0.38, "isotope": "17O", "quadrupole_coupling_size_MHz": 7.22, "highest_NQR_line_MHz": 2.11}, "O3": {"Vzz_1e21_V_per_m2": 11.8, "asymmetry": 0.25, "isotope": "17O", "quadrupole_coupling_size_MHz": 7.31, "highest_NQR_line_MHz": 2.17}, "S": {"Vzz_1e21_V_per_m2": 2.6, "asymmetry": 0.13, "isotope": "33S", "quadrupole_coupling_size_MHz": 4.36, "highest_NQR_line_MHz": 2.18}, "F1": {"Vzz_1e21_V_per_m2": 28.7, "asymmetry": 0.08}, "F2": {"Vzz_1e21_V_per_m2": 27.5, "asymmetry": 0.01}, "F3": {"Vzz_1e21_V_per_m2": 28.5, "asymmetry": 0.06}, "F4": {"Vzz_1e21_V_per_m2": 27.6, "asymmetry": 0.02}, "F5": {"Vzz_1e21_V_per_m2": 28.2, "asymmetry": 0.08}, "F6": {"Vzz_1e21_V_per_m2": 27.9, "asymmetry": 0.04}, "F7": {"Vzz_1e21_V_per_m2": 28.7, "asymmetry": 0.09}, "F8": {"Vzz_1e21_V_per_m2": 27.9, "asymmetry": 0.02}, "F9": {"Vzz_1e21_V_per_m2": 28.6, "asymmetry": 0.07}}}, "ground_state": {"method": "r²SCAN+rVV10", "program": "dft", "energy_above_hull_meV_per_atom": 148, "magnetic_order": "none"}, "notes_on_the_results": {"notes": ["Where the asymmetry is near 1, Vzz's sign and axis say little.", "The remaining notes are on the crystal's structure and ground state.", "Its volume ends 6% smaller than in the measured structure from which it began. The calculation leaves out thermal and zero-point expansion."]}, "run_times": {"this_property": ["r²SCAN+rVV10 single point with electric field gradients (36 atoms, 98 k-points): 28 s on 16 vCPUs (AMD EPYC)."]}}